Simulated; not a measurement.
{"title": "Co-reactant's ligand exchange, on α-cristobalite SiO₂(101) with 4.9 single silanols per nm²: first Hf(NEtMe)₄ binds at O–H and loses NEtMe as HNEtMe; and in this step MeNH₂ replaces the grafted group's NEtMe with NHMe, releasing HNEtMe", "sort": "co-reactant's ligand exchange", "process": "Steps of this sort occur in a co-reactant's half-cycle of atomic layer deposition. These molecules and this surface are one of many combinations that were calculated for comparison, and need not be a working process.", "equation": "O–Hf(NEtMe)₃* + MeNH₂ → O–Hf(NHMe)(NEtMe)₂* + HNEtMe", "notation": "A star marks what is bound to the surface. The atoms before a grafted atom count the surface's hydrogens that its ligands have taken, and it may be bonded to more. NEtMe is ethylmethylamido.", "surface": "α-cristobalite SiO₂(101) with 4.9 single silanols per nm², carrying the product of O–H* + Hf(NEtMe)₄ → O–Hf(NEtMe)₃* + HNEtMe. Its Hf atom is bonded to one O and one OH of the face's own", "molecules": ["Hf(NEtMe)₄, tetrakis(ethylmethylamido)hafnium (TEMAH)", "MeNH₂, methylamine", "HNEtMe, ethylmethylamine"], "series": [{"series": "on α-cristobalite SiO₂(101) with 4.9 single silanols per nm²: first HfL₄ binds at O–H and loses L as HL; and in this step MeNH₂ replaces the grafted group's L with NHMe, releasing HL", "what_changes": "the ligand L", "here": "NEtMe"}, {"series": "on α-cristobalite SiO₂(101) with 4.9 single silanols per nm²: first Hf(NEtMe)₄ binds at O–H and loses NEtMe as HNEtMe; and in this step HY replaces the grafted group's NEtMe with Y, releasing HNEtMe", "what_changes": "the molecule HY", "here": "MeNH₂"}], "method": {"slab": "The slab was cut from the bulk crystal, with two sheets of tetrahedra. Its lowest layers are held at the bulk's places, and their cut bonds are capped with H. Its top was annealed with the learned potential PET-MAD-S 1.6, and r²SCAN+rVV10 then chose among several forms. The cell has r²SCAN+rVV10's own lattice constants. For this record DFT relaxed all but the 40 held atoms of the slab's 148 (HfSi₃₂C₉H₃₉N₃O₆₄), in a periodic cell of 12.86 by 12.86 Å at 99° (1.63 nm²) that is 27.5 Å high.", "dft": "Plane-wave PAW DFT in our DFT code, with a cutoff of 540 eV (around which the plane waves fade out), the Γ point alone, Gaussian smearing of 0.01 eV and a dipole correction. Each gas is one molecule in a box, at the same cutoff. Structures were converged on r²SCAN+rVV10's own forces, to 0.03 eV/Å unless a doubt says otherwise, by our optimiser, in which a learned potential only chooses the next point. Each energy is then a single point with a search for lower electronic states, magnetic ones included. The values in HSE06-D3(BJ), rev-vdW-DF2, RPBE and ωB97M-V are such single points on r²SCAN+rVV10's structures, and not those methods' own minima or saddles. RPBE has no dispersion term, so can put a state that dispersion binds, as it does a large adsorbed molecule, far too high.", "search": "Paths were searched with the potential PET-MAD (PET-MAD-S 1.6, learned from r²SCAN without spin), with D3(BJ) added. From 9 choices of reacting atoms it relaxed 316 poses with the bonds half made, tried to climb from 46 of them to saddles, and drove the bonds from 20 other starts, and found 31 paths, repeats included. The choices were of these sorts: at the grafted Hf, with the molecule's hydrogen going straight to the NEtMe; at the grafted Hf, with the molecule's proton passed on by an OH bonded to one Si; at the grafted Hf, with the molecule's proton passed on by an OH bonded to one Hf and one Si. A second learned potential made 169 further searches for saddles and relaxed 200 poses of the adsorbed gas. The path that is given began as the second potential's proposal. 7 of the lowest paths were then tried in DFT. The record gives one that runs downhill from the gas if there is one, and otherwise the lowest, preferring those without side reactions. Each saddle has a negative curvature in DFT, and was followed down on both sides. A lower path, or another reaction altogether, may exist. Any barrier between the gas and the path's start wasn't searched for in DFT.", "zero_point_terms": "They are harmonic, from the vibrations of 14 atoms at and around the reacting bonds, with all the others held. Each is for r²SCAN+rVV10's own states, and needn't suit a method whose value is between others. None is given for a value whose free molecule isn't wholly among those atoms.", "warnings": "The optimiser's points go through the program's interface for dynamics, which can warn of a trajectory's energy whenever the search jumps to an unrelated structure. A real change of electronic state at a given structure shows against its single point, and is then listed as a doubt."}, "known_errors": ["This sort of step missed our check against measurements. Against 4 measured apparent activation energies, of silanes with silica's OH and of water with Al–CH₃, with zero-point terms added, r²SCAN+rVV10 was off by 0.27 eV on average (31% of their mean size), and too low in 2. On the same structures the error was 0.26 eV (30%) in HSE06-D3(BJ), 0.28 eV (33%) in rev-vdW-DF2, 0.48 eV (56%) in RPBE. Of 5 differences over 0.3 eV between those cases, r²SCAN+rVV10 had the right sign in 3, and was off by 0.45 eV (55%) on average. One reference was measured in supercritical CO₂, and one is our slope through two measured rates. No barrier of a metal precursor, or on a nitride, was checked. As a rough test of energies, one molecule's ligand exchanges in r²SCAN+rVV10 released this share of a whole cycle's measured heat, which includes the film's condensation: 72% for Al₂O₃.", "In 97 random steps of this kind, searched with one potential, a second search with twice the tries found a path more than 0.1 eV lower, or one with no barrier, in 16, where barriers averaged 0.9 eV. Three slower ones hadn't ended, and neither search can find a mechanism that wasn't among its routes.", "On our structures, mostly of non-metals, VASP's single points repeated 133 of r²SCAN+rVV10's barriers to 0.008 eV on average (1% of their mean size), and 159 reaction energies to 0.012 eV (1%). A finer k-mesh moved such values by under 0.01 eV on average (under 1%), and by 0.17 eV at most.", "Energies are electronic ones, extrapolated to no smearing, with no zero-point, thermal or entropy terms and no spin–orbit coupling. They hold for this slab and coverage, and the slab's size wasn't varied for this case."], "doubts": ["Some of these results are doubtful; see the notes after them."], "reacting_bonds": {"site_and_mechanism": "at the grafted Hf, with the molecule's hydrogen going straight to the NEtMe", "bonds_to_form": ["H154–N139", "Hf112–N150"], "bonds_to_break": ["N150–H154"], "bonds_free_to_break_or_stay": ["Hf112–N139"]}, "outcome": "One saddle was found on the path.", "values": [{"quantity": "barrier"}, {"quantity": "saddle's energy from the gas"}, {"quantity": "reverse barrier, with further reactions"}, {"quantity": "adsorption energy", "definition": "The energy of the adsorbed complex less that of the reactants apart. It's negative where the gas binds, before it reacts. Only places near the reacting sites were searched.", "eV": {"r²SCAN+rVV10": -0.83, "HSE06-D3(BJ)": -0.8, "rev-vdW-DF2": -0.81, "RPBE": -0.31, "ωB97M-V": -0.74}, "agreement": "The slab's 4 methods with dispersion agree on the sign, and span 0.09 eV, or 11% of r²SCAN+rVV10's value. RPBE, without dispersion, has the same sign as r²SCAN+rVV10."}, {"quantity": "reaction energy, with further reactions"}, {"quantity": "reaction energy to the lowest product found", "definition": "The same equation's energy, to the lowest product of a separate search over sites and conformers, which a learned potential proposed and DFT relaxed. No path to that product was calculated. This case's series take this value. Its route or site, before it relaxed: at the grafted Hf, with the molecule's proton passed on by an OH bonded to one Hf and one Si. In it O104 is bonded to H154, Si81 and Hf112; Hf112 is bonded to O98, N127, N139, N150 and O104; N150 is bonded to H155, C149 and Hf112; H154 is bonded to O104.", "eV": {"r²SCAN+rVV10": -0.11, "HSE06-D3(BJ)": -0.12, "rev-vdW-DF2": -0.12, "RPBE": -0.43, "ωB97M-V": -0.07}, "agreement": "The slab's 4 methods with dispersion agree on the sign, and span 0.05 eV, or 45% of r²SCAN+rVV10's value. RPBE, without dispersion, has the same sign as r²SCAN+rVV10."}, {"quantity": "reaction energy before anything leaves, with further reactions"}, {"quantity": "desorption energy of what leaves, with further reactions"}], "states": {"about": "All of these are r²SCAN+rVV10's, unless a key names another method. An atom's number is its place in the cell, and a bonded neighbour is any atom within about 1.3 times the sum of the covalent radii, which at a saddle can be a mere contact. Energies count from the surface before the step, with any arriving gas far away. An imaginary wavenumber is from DFT's curvature along a direction that the optimiser's model gave, so its size is a lower limit. Stiff vibrations are the harmonic ones above 1300 cm⁻¹, of the atoms around the reacting bonds alone. A slab's gap and edges are those of the whole thin slab at its k-points, surface states and underside included, so they aren't the material's own. Where a molecule has no bound empty level, its LUMO is a state of its box. The dipole is the whole cell's, and is positive where its positive end is on top.", "in_order": [{"state": "the surface before the step", "is": "a minimum", "lengths_Å": {"Hf112–N139": 2.04}, "stiff_vibrations_per_cm": [2686], "bonded_neighbours_Å": {"Hf112": "O98 1.99, O104 2.53, N127 2.03, N139 2.04, N115 2.11", "N139": "C140 1.45, C138 1.45, Hf112 2.04"}, "bader_charges_e": {"Hf112": 2.52, "N139": -1.27}, "gap_eV": {"r²SCAN+rVV10": 3.57, "HSE06-D3(BJ)": 4.36}, "band_edges_from_the_vacuum_eV": {"r²SCAN+rVV10": {"highest_filled": -4.76, "lowest_empty": -1.2}, "HSE06-D3(BJ)": {"highest_filled": -5.38, "lowest_empty": -1.02}}, "dipole_e_Å": 0.29}, {"state": "the arriving gas", "is": "a molecule of CH₅N", "lengths_Å": {"N150–H154": 1.01}, "stiff_vibrations_per_cm": [1334, 1660, 3496, 3572], "bonded_neighbours_Å": {"N150": "H155 1.01, H154 1.01, C149 1.46", "H154": "N150 1.01"}, "bader_charges_e": {"N150": -1.03, "H154": 0.34}, "homo_lumo_gap_eV": {"r²SCAN+rVV10": 5.53, "HSE06-D3(BJ)": 6.02}}, {"state": "the adsorbed complex", "is": "a minimum off the path, the lowest that was found with the gas whole, which may lie at another site", "energy_eV": -0.83, "lengths_Å": {"N150–H154": 1.02, "N150–H111": 1.51, "H154–O105": 2.14}, "stiff_vibrations_per_cm": [1340, 1662, 2733, 3415, 3513], "bonded_neighbours_Å": {"O105": "H109 1.01, Si82 1.61", "H111": "O107 1.06", "N150": "H155 1.02, H154 1.02, C149 1.47", "H154": "N150 1.02"}, "bader_charges_e": {"O105": -1.51, "H111": 0.62, "N150": -1.09, "H154": 0.43, "sum over the atoms from the gas": 0.1}, "gap_eV": {"r²SCAN+rVV10": 3.6, "HSE06-D3(BJ)": 4.34}, "dipole_e_Å": 0.55}, {"state": "the path's start", "is": "a minimum", "energy_eV": -0.5, "lengths_Å": {"H154–N139": 3.12, "Hf112–N150": 2.44, "N150–H154": 1.02, "Hf112–N139": 2.03}, "other_bonds_since_the_reactants": "O104–Hf112 parted"}, {"state": "the saddle", "is": "a saddle", "energy_eV": 0.26, "lengths_Å": {"H154–N139": 1.31, "Hf112–N150": 2.29, "N150–H154": 1.28, "Hf112–N139": 2.25}, "angles_deg": {"N150–H154–N139": 145, "Hf112–N139–H154": 75, "H154–N150–Hf112": 74, "N139–Hf112–N150": 66}, "imaginary_wavenumber_per_cm": 1165, "stiff_vibrations_per_cm": [1336, 1604, 1726, 2314, 3488], "bonded_neighbours_Å": {"Hf112": "N127 2.00, N115 2.11, N139 2.25, N150 2.29, O98 2.00, H154 2.30", "N139": "H154 1.31, C140 1.46, C138 1.46, Hf112 2.25", "N150": "H155 1.02, H154 1.28, C149 1.46, Hf112 2.29", "H154": "N150 1.28, N139 1.31, Hf112 2.30"}, "bader_charges_e": {"Hf112": 2.52, "N139": -1.24, "N150": -1.25, "H154": 0.48}, "gap_eV": {"r²SCAN+rVV10": 3.95, "HSE06-D3(BJ)": 4.74}, "dipole_e_Å": 0.64, "other_bonds_since_the_reactants": "O104–Hf112 parted"}, {"state": "the path's end", "is": "a minimum", "energy_eV": -0.71, "lengths_Å": {"H154–N139": 1.02, "Hf112–N150": 2.07, "N150–H154": 2.64, "Hf112–N139": 2.35}, "stiff_vibrations_per_cm": [1367, 1374, 1446, 1546, 2234, 3466, 3520], "bonded_neighbours_Å": {"Hf112": "O98 2.00, N127 2.00, N150 2.07, N115 2.25, N139 2.35", "N139": "H154 1.02, C140 1.48, C138 1.49, Hf112 2.35", "N150": "H155 1.01, C149 1.45, Hf112 2.07", "H154": "N139 1.02"}, "bader_charges_e": {"Hf112": 2.53, "N139": -1.11, "N150": -1.28, "H154": 0.37}, "gap_eV": {"r²SCAN+rVV10": 4.49, "HSE06-D3(BJ)": 5.15}, "dipole_e_Å": 1.03, "other_bonds_since_the_reactants": "H109–N115 formed, and O104–Hf112 and O105–H109 parted"}, {"state": "the surface after the step", "is": "a minimum", "lengths_Å": {"Hf112–N150": 2.11}, "stiff_vibrations_per_cm": [1346, 1392, 3410, 3539], "bonded_neighbours_Å": {"Hf112": "O98 1.97, O105 2.05, N127 2.00, N150 2.11, N115 2.42", "N150": "H155 1.01, C149 1.47, Hf112 2.11"}, "bader_charges_e": {"Hf112": 2.59, "N150": -1.28}, "gap_eV": {"r²SCAN+rVV10": 4.34, "HSE06-D3(BJ)": 5.05}, "band_edges_from_the_vacuum_eV": {"r²SCAN+rVV10": {"highest_filled": -5.11, "lowest_empty": -0.77}, "HSE06-D3(BJ)": {"highest_filled": -5.73, "lowest_empty": -0.68}}, "dipole_e_Å": 0.68, "other_bonds_since_the_reactants": "O105–Hf112 and H109–N115 formed, and O104–Hf112 and O105–H109 parted"}, {"state": "the leaving gas", "is": "a molecule of C₃H₉N", "lengths_Å": {"H154–N139": 1.01}, "stiff_vibrations_per_cm": [1473, 3495], "bonded_neighbours_Å": {"N139": "H154 1.01, C140 1.45, C138 1.45", "H154": "N139 1.01"}, "bader_charges_e": {"N139": -1.03, "H154": 0.33}, "homo_lumo_gap_eV": {"r²SCAN+rVV10": 5.15, "HSE06-D3(BJ)": 5.6}}]}, "structures": {"about": "Positions in Å of the reacting groups and the atoms that hold them, with the vacuum along +z. The slab is periodic in its plane, so two bonded atoms may be printed a cell apart. The minima and saddles are r²SCAN+rVV10's.", "the path's start": "O98 1.27 11.30 13.87; Hf112 1.07 11.35 15.87; N115 1.63 13.40 16.14; C116 3.09 13.37 15.97; N127 -0.85 10.72 16.08; C137 1.86 7.37 16.47; C138 2.14 8.57 15.56; N139 2.36 9.83 16.27; C140 3.59 9.86 17.03; H141 1.67 6.48 15.86; H142 0.99 7.55 17.10; H143 2.72 7.16 17.11; H144 1.28 8.70 14.88; H145 3.00 8.35 14.92; H146 4.44 9.53 16.42; H147 3.56 9.22 17.92; H148 3.81 10.88 17.36; C149 0.61 10.25 18.97; N150 1.01 11.50 18.30; H151 0.57 10.35 20.06; H152 -0.38 9.96 18.61; H153 1.31 9.46 18.70; H154 1.91 11.80 18.65; H155 0.36 12.24 18.56", "the saddle": "O98 1.15 11.28 13.98; Hf112 0.96 11.63 15.94; N115 1.93 13.50 16.11; C116 3.38 13.33 15.99; N127 -0.99 11.83 16.35; C137 -0.47 8.31 17.01; C138 0.63 8.41 15.97; N139 1.57 9.49 16.27; C140 2.91 9.24 15.75; H141 -1.19 7.54 16.72; H142 -1.01 9.26 17.10; H143 -0.06 8.06 17.98; H144 0.20 8.54 14.96; H145 1.18 7.46 15.93; H146 2.93 9.21 14.66; H147 3.31 8.29 16.12; H148 3.59 10.03 16.07; C149 0.93 11.10 19.29; N150 1.73 11.19 18.06; H151 1.44 10.51 20.06; H152 0.70 12.08 19.71; H153 -0.01 10.61 19.06; H154 1.73 10.07 17.44; H155 2.65 11.56 18.28", "the path's end": "O98 1.28 11.16 14.04; Hf112 1.09 11.48 16.00; N115 1.85 13.59 16.05; C116 3.30 13.74 15.82; N127 -0.81 11.73 16.57; C137 -1.08 8.26 16.57; C138 0.07 8.38 15.58; N139 1.20 9.14 16.17; C140 2.51 8.70 15.62; H141 -1.94 7.80 16.09; H142 -1.37 9.23 16.95; H143 -0.80 7.62 17.41; H144 -0.25 8.88 14.66; H145 0.42 7.38 15.29; H146 2.54 8.92 14.56; H147 2.66 7.63 15.76; H148 3.31 9.26 16.11; C149 2.40 10.29 18.75; N150 2.24 11.29 17.71; H151 3.13 9.50 18.51; H152 2.73 10.74 19.70; H153 1.45 9.80 18.97; H154 1.22 8.92 17.16; H155 2.95 12.01 17.83"}, "notes_on_the_results": {"doubts": ["What leaves is still bonded at the path's end (Hf112–N139), yet its leaving costs little or nothing. The surface's rearrangement afterwards probably hides that cost, so the desorption energy and the largest rise may be far too low.", "By the path's end, H109–N115 formed, and O105–H109 parted too. The equation doesn't show that, and the energies include it.", "Another proposed path, which might be lower, came to nothing in DFT. Its hardest step came after the ligand was freed.", "One of the potential's lowest adsorbed complexes reacted as DFT relaxed it, by this step or another, so there may be a way with no barrier, or a deeper well before the saddle."]}, "run_times": ["search for the lowest product with the learned potential PET-MAD and D3(BJ), 2 runs (155 to 161 atoms): 660 to 1,077 s each on 16 vCPUs (AMD EPYC, Intel Xeon).", "first guesses at the step's saddles with the learned potential PET-MAD and D3(BJ), 2 runs (155 to 161 atoms): 719 to 890 s each on 16 vCPUs (AMD EPYC, Intel Xeon).", "relaxations with a learned potential, and not DFT, 3 runs (142 to 155 atoms): 45 to 71 s each on one shared H100.", "checks of the proposed structures with the learned potential PET-MAD and D3(BJ), 3 runs (155 to 161 atoms): 67 to 814 s each on 8 vCPUs (AMD EPYC, Intel Xeon).", "r²SCAN+rVV10 relaxation in our DFT code, with the learned potential PET-MAD choosing the steps, 17 runs (112 to 155 atoms): 32 to 401 s each on 16 vCPUs (AMD EPYC, Intel Xeon, Intel Xeon 6975P-C).", "r²SCAN+rVV10 single point in our DFT code, with a search for lower electronic states, 20 runs (112 to 155 atoms): 43 to 335 s each on 16 vCPUs (AMD EPYC, Intel Xeon).", "r²SCAN+rVV10 relaxation of a molecule in our DFT code, with the learned potential PET-MAD choosing the steps (49 atoms): 60 s on 16 vCPUs (AMD EPYC).", "r²SCAN+rVV10 single point of a molecule in our DFT code, with a search for lower electronic states (49 atoms): 68 s on 16 vCPUs (AMD EPYC).", "search for the step's paths with the learned potential PET-MAD and D3(BJ) (155 atoms): 18,360 s on 16 vCPUs (AMD EPYC).", "searches for saddles and their ends with a learned potential, and not DFT, 3 runs (155 atoms): 16 to 246 s each on one shared H100.", "turning groups about their bonds, with no energies: 4 s on 4 vCPUs (AMD EPYC).", "r²SCAN+rVV10 relaxation of a molecule in our DFT code, with the learned potential PET-MAD choosing the steps, 3 runs (7 to 13 atoms): 32 to 87 s each on 8 vCPUs (Intel Xeon).", "r²SCAN+rVV10 single point of a molecule in our DFT code, with a search for lower electronic states, 3 runs (7 to 13 atoms): 30 to 82 s each on 8 vCPUs (AMD EPYC, Intel Xeon).", "r²SCAN+rVV10 search for saddles and their ends in our DFT code, with the learned potential PET-MAD choosing the steps (155 atoms): 14,216 s on 16 vCPUs (Intel Xeon).", "rev-vdW-DF2 single point in our DFT code, with a search for lower electronic states, 2 runs (142 to 148 atoms): 58 to 75 s each on 16 vCPUs (AMD EPYC).", "RPBE single point in our DFT code, with a search for lower electronic states, 2 runs (142 to 148 atoms): 42 to 64 s each on 16 vCPUs (AMD EPYC, Intel Xeon).", "HSE06-D3(BJ) single point in our DFT code, with a search for lower electronic states (142 atoms): 312 s on 16 vCPUs (Intel Xeon).", "ωB97M-V single point in our DFT code, with a search for lower electronic states (142 atoms): 1,120 s on 16 vCPUs (Intel Xeon).", "rev-vdW-DF2 single point of a molecule in our DFT code, with a search for lower electronic states, 2 runs (7 to 13 atoms): 26 to 29 s each on 8 vCPUs (AMD EPYC).", "RPBE single point of a molecule in our DFT code, with a search for lower electronic states, 2 runs (7 to 13 atoms): 12 to 13 s each on 8 vCPUs (AMD EPYC, Intel Xeon).", "HSE06-D3(BJ) single point of a molecule in our DFT code, with a search for lower electronic states, 2 runs (7 to 13 atoms): 26 to 52 s each on 8 vCPUs (AMD EPYC, Intel Xeon).", "ωB97M-V single point of a molecule in our DFT code, with a search for lower electronic states, 2 runs (7 to 13 atoms): 71 to 76 s each on 8 vCPUs (AMD EPYC).", "HSE06-D3(BJ) single point in our DFT code, with a search for lower electronic states (148 atoms): 20 s on one H200.", "ωB97M-V single point in our DFT code, with a search for lower electronic states (148 atoms): 35 s on one H200.", "rev-vdW-DF2 single points on 4 structures in our DFT code, with a search for lower electronic states (155 atoms): 291 s on 16 vCPUs (Intel Xeon).", "RPBE single points on 4 structures in our DFT code, with a search for lower electronic states (155 atoms): 346 s on 16 vCPUs (Intel Xeon).", "HSE06-D3(BJ) single points on 4 structures in our DFT code, with a search for lower electronic states (155 atoms): 984 s on 16 vCPUs (AMD EPYC).", "ωB97M-V single points on 4 structures in our DFT code, with a search for lower electronic states (155 atoms): 2,421 s on 16 vCPUs (AMD EPYC).", "r²SCAN+rVV10 force constants by finite differences in our DFT code, 5 runs (142 to 155 atoms): 536 to 1,896 s each on 16 vCPUs (AMD EPYC, Intel Xeon).", "r²SCAN+rVV10 force constants by finite differences in our DFT code, 2 runs (7 to 13 atoms): 92 to 155 s each on 8 vCPUs (Intel Xeon)."]}